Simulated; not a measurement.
{"series": "Ions by the loss of C2Me2 from M(C2Me2)(CO)3, in the gas", "what_changes": "the central atom, M", "about": "These values are gathered from the members' own records, and the series may have further members that aren't given here. A pair of members is compared in the methods that have both. The methods disagree on it if two put it in opposite orders, each by more than any stated margin, and it's otherwise too close to tell if one is within that margin. Signs are counted likewise. A percentage is null where the mean size is within the margin. Agreement between methods doesn't show that they're right.", "quantities": [{"quantity": "the threshold at 0 K of dissociative ionisation, in eV", "methods_and_checks": ["A threshold is the least energy that an electron has to bring for the parts at rest, with no barrier or resonance calculated, and a negative one means that the step gives out energy. Single points in PySCF, in a triple-zeta basis with diffuse functions (quadruple zeta for CCSD(T)), on ωB97X-D3(BJ) structures, with a shared spin–orbit shift and, unless the value is vertical, zero-point energy. A member may never have been made. Each ion has the lowest form that any start reached. Other isomers weren't searched for, and may lie lower. The check that follows covers only the members that are marked as within it. On 16 measured thresholds of dissociative ionisation (of halomethanes, three hydrides and three carbonyls), ωB97M-V is off by a mean of 0.25 eV (2.1%), which passes the limit of 3% that was set beforehand, as do its trends."], "members": [{"member": "e⁻ + Fe(C2Me2)(CO)3 → Fe(CO)3⁺ + MeC≡CMe + 2 e⁻", "note": "ωB97M-V lies 0.51 eV outside the other functionals' range for this value, so the main value is unsure. In smaller compounds of transition metals where it did so, CCSD(T) usually lay towards the others.", "ωB97M-V": 8.25, "PBE0-D3(BJ)": 8.77, "r²SCAN-D4": 9.95, "B2GP-PLYP-D3(BJ)": 10.23}, {"member": "e⁻ + Ru(C2Me2)(CO)3 → Ru(CO)3⁺ + MeC≡CMe + 2 e⁻", "note": "ωB97M-V lies 0.48 eV outside the other functionals' range for this value, so the main value is unsure. In smaller compounds of transition metals where it did so, CCSD(T) usually lay towards the others.", "ωB97M-V": 8.99, "PBE0-D3(BJ)": 9.47, "r²SCAN-D4": 9.75, "B2GP-PLYP-D3(BJ)": 9.81}, {"member": "e⁻ + Ni(C2Me2)(CO)3 → Ni(CO)3⁺ + MeC≡CMe + 2 e⁻", "note": "ωB97M-V lies 0.33 eV outside the other functionals' range for this value, so the main value is unsure. In smaller compounds of transition metals where it did so, CCSD(T) usually lay towards the others. The double hybrid lies 1.17 eV outside the other functionals' range for this value. Either side may be wrong, as where one determinant describes a species badly.", "ωB97M-V": 8.1, "PBE0-D3(BJ)": 8.43, "r²SCAN-D4": 9.44, "B2GP-PLYP-D3(BJ)": 10.61}], "agreement": {"margin": 0.05, "all methods": {"on_each_member's_sign": {"agree": 3, "disagree": 0}, "on_each_pair's_order": {"agree": 0, "disagree": 3}}, "PBE0-D3(BJ) against ωB97M-V": {"on_each_member's_sign": {"agree": 3, "disagree": 0}, "on_each_pair's_order": {"agree": 3, "disagree": 0}, "mean_difference": 0.443, "mean_absolute_difference_as_percent_of_the_mean_size": 5.2, "mean_absolute_difference_in_changes_between_members_as_percent_of_their_mean_size": 21.3}, "r²SCAN-D4 against ωB97M-V": {"on_each_member's_sign": {"agree": 3, "disagree": 0}, "on_each_pair's_order": {"agree": 2, "disagree": 1}, "mean_difference": 1.27, "mean_absolute_difference_as_percent_of_the_mean_size": 15.0, "mean_absolute_difference_in_changes_between_members_as_percent_of_their_mean_size": 105.6}, "B2GP-PLYP-D3(BJ) against ωB97M-V": {"on_each_member's_sign": {"agree": 3, "disagree": 0}, "on_each_pair's_order": {"agree": 0, "disagree": 3}, "mean_difference": 1.77, "mean_absolute_difference_as_percent_of_the_mean_size": 21.0, "mean_absolute_difference_in_changes_between_members_as_percent_of_their_mean_size": 189.9}}}, {"quantity": "the threshold at 0 K of dissociative attachment, with the electron on what remains, in eV", "methods_and_checks": ["A threshold is the least energy that an electron has to bring for the parts at rest, with no barrier or resonance calculated, and a negative one means that the step gives out energy. Single points in PySCF, in a triple-zeta basis with diffuse functions (quadruple zeta for CCSD(T)), on ωB97X-D3(BJ) structures, with a shared spin–orbit shift and, unless the value is vertical, zero-point energy. A member may never have been made. Each ion has the lowest form that any start reached. Other isomers weren't searched for, and may lie lower. Thresholds of attachment aren't checked against measurements."], "members": [{"member": "e⁻ + Fe(C2Me2)(CO)3 → Fe(CO)3⁻ + MeC≡CMe", "note": "The methods disagree on the spin of Fe(CO)3⁻: the quartet is lower in B2GP-PLYP-D3(BJ), by up to 0.21 eV. The relaxed Fe(CO)3⁻ is taken as the doublet in every method. The double hybrid lies 1.16 eV outside the other functionals' range for this value. Either side may be wrong, as where one determinant describes a species badly. Its own record has more doubts.", "ωB97M-V": 0.28, "PBE0-D3(BJ)": 0.14, "r²SCAN-D4": 0.2, "B2GP-PLYP-D3(BJ)": 1.44}, {"member": "e⁻ + Ru(C2Me2)(CO)3 → Ru(CO)3⁻ + MeC≡CMe", "ωB97M-V": 0.25, "PBE0-D3(BJ)": 0.19, "r²SCAN-D4": 0.06, "B2GP-PLYP-D3(BJ)": 0.03}, {"member": "e⁻ + Ni(C2Me2)(CO)3 → Ni(CO)3⁻ + MeC≡CMe", "note": "In the reference determinant of B2GP-PLYP-D3(BJ), Ni(CO)3⁻ is a mixture of spins (⟨S²⟩ is 0.99, against 0.75 for a pure doublet), which makes B2GP-PLYP-D3(BJ) less sure.", "ωB97M-V": -0.36, "PBE0-D3(BJ)": -0.62, "r²SCAN-D4": -0.68, "B2GP-PLYP-D3(BJ)": 0.16}], "agreement": {"margin": 0.05, "all methods": {"on_each_member's_sign": {"agree": 1, "disagree": 1, "too_close_to_tell": 1}, "on_each_pair's_order": {"agree": 1, "disagree": 1, "too_close_to_tell": 1}}, "PBE0-D3(BJ) against ωB97M-V": {"on_each_member's_sign": {"agree": 3, "disagree": 0}, "on_each_pair's_order": {"agree": 2, "disagree": 0, "too_close_to_tell": 1}, "mean_difference": -0.153, "mean_absolute_difference_as_percent_of_the_mean_size": 51.7, "mean_absolute_difference_in_changes_between_members_as_percent_of_their_mean_size": 31.2}, "r²SCAN-D4 against ωB97M-V": {"on_each_member's_sign": {"agree": 3, "disagree": 0}, "on_each_pair's_order": {"agree": 2, "disagree": 0, "too_close_to_tell": 1}, "mean_difference": -0.197, "mean_absolute_difference_as_percent_of_the_mean_size": 66.3, "mean_absolute_difference_in_changes_between_members_as_percent_of_their_mean_size": 37.5}, "B2GP-PLYP-D3(BJ) against ωB97M-V": {"on_each_member's_sign": {"agree": 1, "disagree": 1, "too_close_to_tell": 1}, "on_each_pair's_order": {"agree": 1, "disagree": 1, "too_close_to_tell": 1}, "mean_difference": 0.487, "mean_absolute_difference_as_percent_of_the_mean_size": 213.5, "mean_absolute_difference_in_changes_between_members_as_percent_of_their_mean_size": 215.6}}}]}